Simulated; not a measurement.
{"material": "amorphous C₅₆Si₂₆H₁₈ at 2.434 g/cm³", "nominal_atomic_percent": {"C": 56.0, "H": 18.0, "Si": 26.0}, "how_its_cells_were_made": "Learned potentials (NEPs) cooled 6 melts of about 112 atoms (starting temperature 3900 to 4000 K) at 8.5 to 35 K/ps, at the stated density. Of several coolings of each, the amorphous one of lowest energy was annealed by the learned potential PET-MAD. The amorphous ones were 4 from NEP89 and 2 from the NEP fitted to PBEsol. VASP, in r²SCAN+rVV10 without spin, then relaxed each glass's atoms at 0 K. Springs hindered gas molecules from forming while it was hot. The density is an input. So fast a quench leaves far more dangling bonds than a real film has, and the composition may really crystallise or unmix.", "cell": "Number 2 of 6. One cell's values scatter about the glass's.", "atoms_in_the_cell": {"C": 62, "H": 20, "Si": 29}, "structure": {"method": "A learned potential's quench, last relaxed in r²SCAN+rVV10 by our DFT code.", "cubic_cell_side_angstrom": 10.252, "positions_angstrom": {"C": [[4.57, 8.1, 8.81], [5.51, 1.37, 6.44], [8.68, 0.11, 2.14], [5.75, 1.59, 7.99], [4.3, 9.29, 0.54], [5.12, 3.59, 4.22], [9.27, 1.93, 7.8], [2.79, 0.94, 2.15], [5.68, 0.43, 9.09], [2.29, 4.45, 4.88], [6.67, 4.68, 10.23], [7.34, 3.84, 6.66], [3.4, 10.18, 8.67], [2.44, 5.74, 9.18], [7.45, 7.65, 1.14], [6.12, 2.38, 0.29], [2.32, 1.76, 3.44], [0.18, 3.86, 2.17], [6.14, 10.23, 6.04], [1.86, 2.13, 9.88], [7.88, 1.86, 4.68], [7.1, 5.13, 7.26], [10.15, 0.48, 2.59], [1.39, 9.61, 5.22], [9.26, 5.49, 10.15], [7.43, 5.31, 2.94], [4.38, 5.0, 1.37], [6.43, 3.0, 1.65], [4.05, 9.12, 6.76], [9.37, 0.86, 6.97], [0.83, 3.12, 9.4], [8.42, 2.66, 0.51], [1.45, 8.04, 5.81], [0.02, 7.89, 3.11], [0.32, 9.31, 10.05], [9.19, 5.89, 5.26], [0.08, 4.11, 7.21], [1.59, 2.18, 7.15], [4.63, 2.57, 8.53], [5.75, 9.12, 8.38], [5.76, 0.5, 3.07], [1.66, 6.71, 1.39], [4.36, 0.06, 9.68], [3.19, 4.05, 1.94], [7.8, 2.77, 1.91], [7.58, 8.35, 4.13], [9.44, 9.95, 9.67], [8.65, 9.1, 5.01], [1.64, 5.44, 4.19], [0.3, 2.78, 7.99], [4.8, 2.92, 10.06], [5.39, 9.34, 6.98], [1.34, 7.98, 2.26], [9.15, 2.81, 4.47], [2.61, 5.11, 8.07], [3.37, 8.79, 8.08], [4.23, 8.65, 3.77], [0.52, 8.06, 9.16], [7.25, 3.21, 9.88], [6.52, 0.86, 0.04], [4.26, 8.02, 0.02], [5.09, 4.47, 0.02]], "H": [[4.68, 4.98, 9.4], [1.39, 4.02, 9.24], [7.52, 7.14, 8.78], [4.78, 7.14, 8.34], [6.41, 7.86, 1.44], [6.56, 5.91, 6.71], [4.26, 7.6, 3.45], [7.61, 8.12, 0.18], [6.14, 0.25, 0.87], [10.07, 4.96, 7.84], [2.35, 1.13, 4.33], [5.24, 1.28, 3.66], [2.14, 8.02, 3.0], [1.37, 1.19, 10.14], [4.63, 3.5, 7.94], [9.0, 8.46, 5.84], [6.76, 8.73, 8.54], [8.93, 9.54, 8.79], [4.43, 1.35, 6.22], [9.8, 7.91, 8.67]], "Si": [[3.06, 8.84, 5.21], [3.37, 3.36, 3.77], [9.11, 4.15, 5.83], [2.91, 1.69, 8.39], [9.87, 3.75, 0.39], [1.62, 5.05, 2.36], [7.45, 1.21, 3.0], [8.74, 3.94, 3.03], [0.94, 0.44, 6.71], [1.24, 9.83, 1.5], [1.86, 4.04, 6.66], [0.7, 6.45, 10.05], [8.5, 8.48, 2.44], [6.31, 2.83, 5.39], [7.7, 5.68, 8.87], [7.48, 2.6, 8.09], [0.45, 6.79, 4.72], [3.17, 2.46, 0.9], [7.73, 5.81, 1.12], [3.38, 6.46, 0.59], [8.39, 0.8, 0.4], [5.94, 9.36, 4.3], [8.0, 0.35, 5.85], [0.01, 9.51, 4.05], [5.72, 4.39, 2.69], [0.41, 2.22, 3.23], [4.2, 9.97, 2.31], [1.55, 8.56, 7.67], [7.9, 6.51, 4.25]]}}, "density": {"method": "It's an input.", "g_per_cm3": 2.43}, "pressure": {"method": "The static pressure at that density, in r²SCAN+rVV10 by our DFT code.", "known_error": "It was within 1.5 GPa of VASP's in 19 films. It depends on the quench, and isn't a prediction of a deposited film's stress.", "gpa": -2.0}, "thermal_conductivity": {"method": "Calculated by the harmonic theory of Allen and Feldman, in r²SCAN+rVV10 without spin, by our plane-wave PAW DFT code. That relaxed the cell's atoms again at its volume, to 0.003 eV/Å, and found its force constants by perturbation theory, at 500 eV and the k-point (¼, ¼, ¼). They were interpolated to 4×4×4 wavevectors. The long-ranged forces of the Born charges are left out in this cell, where the filled and empty levels at that k-point, which may be a defect's, lie within 0.5 eV, and the levels there are smeared by 0.05 eV. A mode's diffusivity sums its couplings to the others by the heat flux, and we gave that sum's delta function a Gaussian's standard deviation of 2.1 meV, which is four spacings of the lower half of the modes. The modes have Bose–Einstein statistics, and the structure is frozen at every temperature. Anharmonicity, the long free paths of sound waves, any electrons' heat and a film's interfaces are left out.", "known_error": "It failed its check, and can read far too low. For 17 films of silicon nitride, silicon and carbon at room temperature, it gave a median 0.7 of the measured value, and 0.4 to 1.0 for eight in ten. It told them apart no better than one constant does. Hydrogenated silicon came out at a third of the measured value, and a bulk diamond-like carbon at under a tenth. Three carbon films read 0.8 to 1.5 at room temperature, and 0.4 to 0.9 at 100 K.", "cautions": ["Some of these results are doubtful; see the notes after them."], "at_300_k_w_per_m_k": 1.04, "along_x_y_and_z_at_300_k_w_per_m_k": [1.1, 0.913, 1.11], "by_temperature_w_per_m_k": {"100 K": 0.409, "150 K": 0.651, "200 K": 0.828, "250 K": 0.952, "300 K": 1.04, "400 K": 1.15, "500 K": 1.21, "600 K": 1.25}, "notes_on_the_results": {"cautions": ["In this cell, halving or doubling the Gaussian changes the value at 100 K by 21%."]}}, "run_times": ["r²SCAN+rVV10 relaxation, perturbation theory and Allen–Feldman sums in our DFT code (111 atoms): 518 s on 16 vCPUs (AMD EPYC)."]}